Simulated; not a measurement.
{"formula": "Ag2VO2(PO4)", "space_group": "C2/m", "property": "band gap", "method": {"name": "HSE06, without phonons or spin–orbit coupling, but for the values that name the coupling", "program": "dft", "known_error": "In our tests on 25 oxides of early transition metals to which it gave 2 to 4 eV, HSE06 missed the measured gap, mostly an edge of absorption, by 0.4 eV on average, and was usually too wide."}, "notes": ["HSE06's band edges were sought on its k-mesh, at points where the ground state's bands lie at or near their edges, and where its own levels pointed to a narrower gap. So a place that symmetry doesn't fix is usually taken from those bands, and is only rough.", "Coordinates of k are in the reciprocal axes of the conventional cell."], "values": {"band_gap_eV": 3.27, "gap_type": "indirect", "valence_top_at": "zone-boundary point k = (1, 0, 0)", "conduction_bottom_at": "near k = (0.05, 0.44, −0.22)", "least_direct_gap_eV": 3.34, "least_direct_gap_at": "near k = (0, 0.43, 0)", "band_gap_with_spin_orbit_eV": 3.22}, "structure": {"cell": {"a": 12.332, "b": 6.25, "c": 6.332, "beta": 90.44}, "sites": [["Ag", "8j", 0.1184, 0.2442, 0.1168], ["V", "4i", 0.3838, 0, 0.4111], ["P", "4i", 0.1523, 0, 0.6488], ["O", "4i", 0.0944, 0, 0.8613], ["O", "4i", 0.2768, 0, 0.678], ["O", "4i", 0.298, 0, 0.2151], ["O", "4i", 0.4934, 0, 0.7063], ["O", "8j", 0.1186, 0.1983, 0.5189]], "relaxed_in": "r²SCAN", "starting_structure": "a measured one from the Crystallography Open Database"}, "ground_state": {"method": "r²SCAN", "program": "dft", "energy_above_hull_meV_per_atom": 0, "band_gap_eV": 1.99, "magnetic_order": "none"}, "notes_on_the_results": {"notes": ["The gap with spin–orbit coupling is HSE06's, less the 0.05 eV that the coupling takes from the gap in r²SCAN on this structure."]}, "run_times": {"this_property": ["HSE06 single point with band energies (20 atoms, 36 k-points, bands at 4 k-points): 53 s on 16 vCPUs (AMD EPYC).", "r²SCAN+SOC single point with band energies (20 atoms, 36 k-points, with a search for the band edges): 12 min on 16 vCPUs (Intel Xeon).", "Together these used 3.3 vCPU-hours.", "Of these, the runs added for a study of the band edges with spin–orbit coupling used 3.1 vCPU-hours."]}}